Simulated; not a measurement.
{"series": "Responses to fields and strains: Al0.75Sc0.25N with n Ga on cation sites, in a cell of 48 formula units, as a film at -1% strain", "what_changes": "the number n", "about": "These values are gathered from the members' own records, and the series may have further members that aren't given here. A pair of members is compared in the methods that have both. The methods disagree on it if two put it in opposite orders, each by more than any stated margin, and it's otherwise too close to tell if one is within that margin. Signs are counted likewise. A percentage is null where the mean size is within the margin. Agreement between methods doesn't show that they're right.", "quantities": [{"quantity": "the wurtzite phase's static permittivity along c", "methods_and_checks": ["DFT, for one domain at 0 K, from structures that the learned potential PET-MAD proposed. Each functional has its own relaxations. Against measurements, the static permittivity of stress-free cells in r²SCAN+rVV10 had errors of −35 to +15% (9 values) in AlN and its alloys."], "members": [{"member": "n = 0 (Al36Sc12N48)", "r²SCAN+rVV10": 11.41, "r²SCAN": 11.44, "PBEsol": 12.16, "LDA": 11.94}, {"member": "n = 4 (Al32Sc12Ga4N48)", "r²SCAN+rVV10": 11.44, "r²SCAN": 11.47, "PBEsol": 12.16, "LDA": 11.91}, {"member": "n = 8 (Al28Sc12Ga8N48)", "r²SCAN+rVV10": 11.48, "r²SCAN": 11.52, "PBEsol": 12.17, "LDA": 11.91}], "agreement": {"margin": 0.05, "all methods": {"on_each_member's_sign": {"agree": 3, "disagree": 0}, "on_each_pair's_order": {"agree": 0, "disagree": 0, "too_close_to_tell": 3}}, "r²SCAN against r²SCAN+rVV10": {"on_each_member's_sign": {"agree": 3, "disagree": 0}, "on_each_pair's_order": {"agree": 1, "disagree": 0, "too_close_to_tell": 2}, "mean_difference": 0.0333, "mean_absolute_difference_as_percent_of_the_mean_size": 0.3, "mean_absolute_difference_in_changes_between_members_as_percent_of_their_mean_size": null}, "PBEsol against r²SCAN+rVV10": {"on_each_member's_sign": {"agree": 3, "disagree": 0}, "on_each_pair's_order": {"agree": 0, "disagree": 0, "too_close_to_tell": 3}, "mean_difference": 0.72, "mean_absolute_difference_as_percent_of_the_mean_size": 6.3, "mean_absolute_difference_in_changes_between_members_as_percent_of_their_mean_size": null}, "LDA against r²SCAN+rVV10": {"on_each_member's_sign": {"agree": 3, "disagree": 0}, "on_each_pair's_order": {"agree": 0, "disagree": 0, "too_close_to_tell": 3}, "mean_difference": 0.477, "mean_absolute_difference_as_percent_of_the_mean_size": 4.2, "mean_absolute_difference_in_changes_between_members_as_percent_of_their_mean_size": null}}}, {"quantity": "the wurtzite phase's e33, in C/m²", "methods_and_checks": ["DFT, for one domain at 0 K, from structures that the learned potential PET-MAD proposed. Each functional has its own relaxations. Against measurements, the constants e of stress-free cells in r²SCAN+rVV10 had errors of −13 to +24% (14 values) in AlN and its alloys."], "members": [{"member": "n = 0 (Al36Sc12N48)", "r²SCAN+rVV10": 1.95, "r²SCAN": 1.88, "PBEsol": 2.03, "LDA": 2.15}, {"member": "n = 4 (Al32Sc12Ga4N48)", "r²SCAN+rVV10": 1.83, "r²SCAN": 1.76, "PBEsol": 1.89, "LDA": 2.0}, {"member": "n = 8 (Al28Sc12Ga8N48)", "r²SCAN+rVV10": 1.74, "r²SCAN": 1.66, "PBEsol": 1.78, "LDA": 1.88}], "agreement": {"margin": 0.015, "all methods": {"on_each_member's_sign": {"agree": 3, "disagree": 0}, "on_each_pair's_order": {"agree": 3, "disagree": 0}}, "r²SCAN against r²SCAN+rVV10": {"on_each_member's_sign": {"agree": 3, "disagree": 0}, "on_each_pair's_order": {"agree": 3, "disagree": 0}, "mean_difference": -0.0733, "mean_absolute_difference_as_percent_of_the_mean_size": 4.0, "mean_absolute_difference_in_changes_between_members_as_percent_of_their_mean_size": 4.8}, "PBEsol against r²SCAN+rVV10": {"on_each_member's_sign": {"agree": 3, "disagree": 0}, "on_each_pair's_order": {"agree": 3, "disagree": 0}, "mean_difference": 0.06, "mean_absolute_difference_as_percent_of_the_mean_size": 3.3, "mean_absolute_difference_in_changes_between_members_as_percent_of_their_mean_size": 19.0}, "LDA against r²SCAN+rVV10": {"on_each_member's_sign": {"agree": 3, "disagree": 0}, "on_each_pair's_order": {"agree": 3, "disagree": 0}, "mean_difference": 0.17, "mean_absolute_difference_as_percent_of_the_mean_size": 9.2, "mean_absolute_difference_in_changes_between_members_as_percent_of_their_mean_size": 28.6}}}, {"quantity": "the wurtzite phase's d33 with its plane clamped, in pm/V", "methods_and_checks": ["DFT, for one domain at 0 K, from structures that the learned potential PET-MAD proposed. Each functional has its own relaxations. Against measurements, the constants d of stress-free cells in r²SCAN+rVV10 had errors of −22 to +28% (9 values) in AlN and its alloys."], "members": [{"member": "n = 0 (Al36Sc12N48)", "r²SCAN+rVV10": 7.1, "r²SCAN": 6.79, "PBEsol": 8.1, "LDA": 8.34}, {"member": "n = 4 (Al32Sc12Ga4N48)", "r²SCAN+rVV10": 6.52, "r²SCAN": 6.24, "PBEsol": 7.32, "LDA": 7.49}, {"member": "n = 8 (Al28Sc12Ga8N48)", "r²SCAN+rVV10": 6.09, "r²SCAN": 5.82, "PBEsol": 6.74, "LDA": 6.88}], "agreement": {"margin": 0.05, "all methods": {"on_each_member's_sign": {"agree": 3, "disagree": 0}, "on_each_pair's_order": {"agree": 3, "disagree": 0}}, "r²SCAN against r²SCAN+rVV10": {"on_each_member's_sign": {"agree": 3, "disagree": 0}, "on_each_pair's_order": {"agree": 3, "disagree": 0}, "mean_difference": -0.287, "mean_absolute_difference_as_percent_of_the_mean_size": 4.4, "mean_absolute_difference_in_changes_between_members_as_percent_of_their_mean_size": 4.0}, "PBEsol against r²SCAN+rVV10": {"on_each_member's_sign": {"agree": 3, "disagree": 0}, "on_each_pair's_order": {"agree": 3, "disagree": 0}, "mean_difference": 0.817, "mean_absolute_difference_as_percent_of_the_mean_size": 12.4, "mean_absolute_difference_in_changes_between_members_as_percent_of_their_mean_size": 34.7}, "LDA against r²SCAN+rVV10": {"on_each_member's_sign": {"agree": 3, "disagree": 0}, "on_each_pair's_order": {"agree": 3, "disagree": 0}, "mean_difference": 1.0, "mean_absolute_difference_as_percent_of_the_mean_size": 15.2, "mean_absolute_difference_in_changes_between_members_as_percent_of_their_mean_size": 44.6}}}, {"quantity": "the wurtzite phase's thickness coupling kt², in %", "methods_and_checks": ["DFT, for one domain at 0 K, from structures that the learned potential PET-MAD proposed. Each functional has its own relaxations. Against measurements, the coupling of stress-free cells in r²SCAN+rVV10 had errors of −4 to +94% (7 values) in AlN and its alloys."], "members": [{"member": "n = 0 (Al36Sc12N48)", "r²SCAN+rVV10": 12.0, "r²SCAN": 11.2, "PBEsol": 13.3, "LDA": 14.5}, {"member": "n = 4 (Al32Sc12Ga4N48)", "r²SCAN+rVV10": 10.5, "r²SCAN": 9.7, "PBEsol": 11.4, "LDA": 12.4}, {"member": "n = 8 (Al28Sc12Ga8N48)", "r²SCAN+rVV10": 9.4, "r²SCAN": 8.7, "PBEsol": 10.0, "LDA": 10.9}], "agreement": {"margin": 0.15, "all methods": {"on_each_member's_sign": {"agree": 3, "disagree": 0}, "on_each_pair's_order": {"agree": 3, "disagree": 0}}, "r²SCAN against r²SCAN+rVV10": {"on_each_member's_sign": {"agree": 3, "disagree": 0}, "on_each_pair's_order": {"agree": 3, "disagree": 0}, "mean_difference": -0.767, "mean_absolute_difference_as_percent_of_the_mean_size": 7.2, "mean_absolute_difference_in_changes_between_members_as_percent_of_their_mean_size": 3.8}, "PBEsol against r²SCAN+rVV10": {"on_each_member's_sign": {"agree": 3, "disagree": 0}, "on_each_pair's_order": {"agree": 3, "disagree": 0}, "mean_difference": 0.933, "mean_absolute_difference_as_percent_of_the_mean_size": 8.8, "mean_absolute_difference_in_changes_between_members_as_percent_of_their_mean_size": 26.9}, "LDA against r²SCAN+rVV10": {"on_each_member's_sign": {"agree": 3, "disagree": 0}, "on_each_pair's_order": {"agree": 3, "disagree": 0}, "mean_difference": 1.97, "mean_absolute_difference_as_percent_of_the_mean_size": 18.5, "mean_absolute_difference_in_changes_between_members_as_percent_of_their_mean_size": 38.5}}}, {"quantity": "the wurtzite phase's C33, in GPa", "methods_and_checks": ["DFT, for one domain at 0 K, from structures that the learned potential PET-MAD proposed. Each functional has its own relaxations. Against measurements, the stiffness of stress-free cells in r²SCAN+rVV10 had errors of −16 to +14% (19 values) in AlN and its alloys."], "members": [{"member": "n = 0 (Al36Sc12N48)", "r²SCAN+rVV10": 275.0, "r²SCAN": 276.0, "PBEsol": 251.0, "LDA": 258.0}, {"member": "n = 4 (Al32Sc12Ga4N48)", "r²SCAN+rVV10": 281.0, "r²SCAN": 282.0, "PBEsol": 259.0, "LDA": 267.0}, {"member": "n = 8 (Al28Sc12Ga8N48)", "r²SCAN+rVV10": 285.0, "r²SCAN": 286.0, "PBEsol": 264.0, "LDA": 274.0}], "agreement": {"margin": 1.5, "all methods": {"on_each_member's_sign": {"agree": 3, "disagree": 0}, "on_each_pair's_order": {"agree": 3, "disagree": 0}}, "r²SCAN against r²SCAN+rVV10": {"on_each_member's_sign": {"agree": 3, "disagree": 0}, "on_each_pair's_order": {"agree": 3, "disagree": 0}, "mean_difference": 1.0, "mean_absolute_difference_as_percent_of_the_mean_size": 0.4, "mean_absolute_difference_in_changes_between_members_as_percent_of_their_mean_size": 0.0}, "PBEsol against r²SCAN+rVV10": {"on_each_member's_sign": {"agree": 3, "disagree": 0}, "on_each_pair's_order": {"agree": 3, "disagree": 0}, "mean_difference": -22.3, "mean_absolute_difference_as_percent_of_the_mean_size": 8.0, "mean_absolute_difference_in_changes_between_members_as_percent_of_their_mean_size": 30.0}, "LDA against r²SCAN+rVV10": {"on_each_member's_sign": {"agree": 3, "disagree": 0}, "on_each_pair's_order": {"agree": 3, "disagree": 0}, "mean_difference": -14.0, "mean_absolute_difference_as_percent_of_the_mean_size": 5.0, "mean_absolute_difference_in_changes_between_members_as_percent_of_their_mean_size": 60.0}}}]}